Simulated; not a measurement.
{"property": "core-level binding energies and their shifts (XPS)", "surface": "Ge(100)-(2×1), with one OH and one H on each dimer, and every OH on the same side of the row", "species": "O2 (oxygen), after a reaction on the surface. 2 of its O are each bonded to 1 Ge of the surface. It has gone into one of the slab's bonds. Within the slab 1 Ge–Ge bond opened.", "structure_from": "r²SCAN+rVV10 in our DFT code relaxed it, after a search with a learned potential. That search was for the whole adsorbate and met this product on the way, so other products may lie lower, and the barrier to it wasn't calculated. In that functional it lies at -1.54 eV from the clean slab and the free adsorbate.", "series": ["Core levels of the products of the adsorption of light diatomic gases on Ge(100)-(2×1), with one OH and one H on each dimer, and every OH on the same side of the row, changing the molecule", "Core levels of the products of the adsorption of oxidants on Ge(100)-(2×1), with one OH and one H on each dimer, and every OH on the same side of the row, changing the oxidant", "Core levels of the products of the adsorption of O2 on Ge(100), changing how the surface is ended"], "slab": "The slab was cut from the bulk crystal, with 7 atomic layers and an H-capped back. The lowest 2 layers and their H are held. The best arrangements from annealing with the learned potential PET-MAD-S were at most 0.01 eV lower in DFT. Here its cell has 56 Ge, 24 H and 6 O in all, on 1.28 nm², which makes 0.78 of the added species per nm².", "definition": "A binding energy is the energy that takes one electron out of that atom's core shell, with the other electrons relaxed and the nuclei held, as in the main line of an X-ray photoelectron spectrum (XPS). It counts from the clean face's vacuum level, with the substrate's own lines held where they are on the clean face, as spectra are aligned in practice. A measured spectrum counts from the sample's Fermi level, and so lies several eV lower, so it's the distances between the lines here, the substrate's included, that compare with one. A shift is this line less the other, so that a positive one is a higher binding energy. Its initial-state part is the change in the depth of the shell's Kohn–Sham level without a hole, and its final-state part is the rest, which is negative where the hole is better screened. Satellites, multiplets and vibrations are left out.", "method": "Plane-wave PAW DFT in VASP 6.6.1, in r²SCAN, HSE06 and PBEsol, all on that one structure, with a cutoff of 450 eV, real-space projectors, Gaussian smearing of 0.05 eV, a shifted 2×2 mesh, and the Coulomb kernel cut off across the vacuum. The PAW files are Ge_d, H and O. Each energy is the difference of two self-consistent total energies, with and without the hole (ΔSCF). The hole is spherical and has no spin, and the rest of the core is frozen. The runs have no spin. The electron leaves the slab. Our own classical correction turns the thin slab, with a hole in every cell, into a thick solid with one hole. It treats the hole as a charge in a layered dielectric (after Komsa and Pasquarello, Phys. Rev. Lett. 110, 095505, 2013), whose permittivity is the slab's own answer to a field in r²SCAN. With a hole the bands' fillings are held, with few or no empty bands, so VASP's warnings of too few bands and of their order are expected. The energy is minimised until a step gains under 3 meV, or for at most 16 steps (twice, if those still gain over 30), in PBEsol from the ground state's orbitals, and then in each other functional from the last one's. That aims at the state which grows out of the ground state, though where the hole pulls an empty level down, electrons can drift into it. Ge's 3d shell is in the valence, so a hole in its 3p shell stands in for one in 3d. HSE06 took one point of that mesh, plus r²SCAN's change from there to the whole mesh. Charges are Bader's, from critic2, and count the hole's own. They're only a rough guide to a shift, since a hole makes its atom's basin swell, and the border between two atoms of one element moves easily. So a species' gain of Bader electrons overstates what the hole draws from the slab, most of all where its atom is bonded to the surface. A bond here is a distance within about 0.4 Å of the sum of two covalent radii.", "scale": "The calculation gives only differences, so each functional is made to match one measured line of each element, which no shift depends on: O 1s at 539.9 eV in H2O gas (as given by Ozaki et al., 2016); Ge 3d5/2 at 36.85 eV in GeH4 gas (our estimate from the unresolved doublet's 36.9 eV in Perry and Jolly, 1973, on a later calibration).", "known_errors": "Our lab check was on bare and ended faces of Si, Ge, diamond and SiC, small organic molecules on Si and Ge, and bare III–V faces. r²SCAN missed 31 measured shifts between two lines of one element in one sample by 0.12 eV on average, or 25% of their mean size (HSE06 by 0.12 eV and PBEsol by 0.14 eV), and by 0.6 at most, and had the right sign in 24 of the 25 of 0.2 eV or more. It missed 6 distances between lines of unlike elements by 0.17 eV on average, or 0.06% (HSE06 by 0.16 eV and PBEsol by 0.24 eV), and by 0.3 at most. In a change of those from one species or surface to another it missed by 0.23 eV, or 25% of the changes' mean size. That met our own marks. On the molecules by which we chose the PAW files, r²SCAN's shifts differed on average from those of all-electron PySCF, whose whole core relaxes, by 0.03 eV for O (2%; 8 molecules; 0.05 eV in the final-state part alone) and 0.04 eV for Ge (1%; 5 molecules; 0.10 eV in the final-state part alone). In tests on a few insulators and semiconductors, a line moved by 0.03 eV on average and 0.16 at most with the holes twice as far apart, at the same coverage (21 holes, in PBEsol); by 0.03 eV on average and 0.10 at most with a thicker slab (9 holes, in PBEsol); by 0.01 eV on average and 0.08 at most with a finer k-mesh (15 holes, in PBEsol); by 0.03 eV on average and 0.13 at most with a cutoff of 600 eV and exact projectors (9 holes, in r²SCAN). No shift of a surface species from a free molecule was checked against measurements, and such a one also has the error of the face's vacuum level. The lines are for this coverage, and include the field of the species in the other cells. In three PBEsol tests outside metals, a quarter of the coverage moved a line by 0.14 to 0.37 eV, or 14 to 27% of the species' change to the vacuum level. A line also depends on its structure: bonds 0.02 Å shorter moved one molecule's Hf 4f by 0.22 eV.", "substrate": {"about": "Its own lines are of a hole on one atom near the clean slab's middle, which is only 6 Å under its outermost atoms, moved by their initial-state shifts to the mean of that element's atoms there.", "binding_energy_eV": {"Ge 3d5/2": {"r²SCAN": 33.84, "HSE06": 33.95, "PBEsol": 33.87}}, "standard_deviation_of_those_atoms'_levels_in_r²SCAN_eV": {"Ge": 0.11}, "electronic_permittivity_in_the_slab's_middle_in_r²SCAN": 14.6, "change_of_the_vacuum_level_from_the_clean_face's_in_r²SCAN_eV": 0.15}, "lines": [{"line": "O 1s", "atom": "O1", "which_is": "O in O2, bonded to O, and to Ge of the surface", "atoms_like_it_with_itself": 2, "bond_lengths_ang": {"O": [1.47], "surface Ge": [1.83]}, "height_over_the_clean_face's_outermost_heavy_atom_ang": -0.4, "doubt": "Its energy was slow to settle, probably as electrons drifted into a level that the hole pulls down. So every functional's value may include some or all of that transfer, and a measured line may be split, or lie higher. ", "binding_energy_eV": {"r²SCAN": 536.01, "HSE06": 536.14, "PBEsol": 536.07}, "shifts": [{"from": "free H2O's O bonded to 2 H", "eV": {"r²SCAN": -3.89, "HSE06": -3.76, "PBEsol": -3.83}, "initial-state_part_in_r²SCAN_eV": 1.18, "final-state_part_in_r²SCAN_eV": -5.07}], "in_r²SCAN": {"bader_charge_without_and_with_the_hole_e": [-0.62, -0.4], "species'_gain_of_bader_electrons_with_the_hole": 0.62, "range_of_the_like_atoms'_initial-state_shifts_from_this_one_eV": [0.0, 0.11], "correction_for_the_hole's_images_already_included_eV": 2.26}}, {"line": "Ge 3d5/2", "atom": "Ge2", "which_is": "surface Ge bonded to O and 2 Ge, and to O of the species", "atoms_like_it_with_itself": 1, "bond_lengths_ang": {"O": [1.79], "Ge": [2.43, 2.44], "species O": [1.82]}, "height_over_the_clean_face's_outermost_heavy_atom_ang": -1.6, "binding_energy_eV": {"r²SCAN": 34.8, "HSE06": 34.95, "PBEsol": 34.74}, "shifts": [{"from": "the substrate's own line", "eV": {"r²SCAN": 0.96, "HSE06": 0.99, "PBEsol": 0.87}, "initial-state_part_in_r²SCAN_eV": 0.43, "final-state_part_in_r²SCAN_eV": 0.53}], "in_r²SCAN": {"bader_charge_without_and_with_the_hole_e": [1.16, 1.08], "correction_for_the_hole's_images_already_included_eV": 2.22}}, {"line": "Ge 3d5/2", "atom": "Ge3", "which_is": "surface Ge bonded to H and 2 Ge, and to O of the species", "atoms_like_it_with_itself": 1, "bond_lengths_ang": {"H": [1.54], "Ge": [2.43, 2.45], "species O": [1.83]}, "height_over_the_clean_face's_outermost_heavy_atom_ang": -1.5, "binding_energy_eV": {"r²SCAN": 34.48, "HSE06": 34.59, "PBEsol": 34.44}, "shifts": [{"from": "the substrate's own line", "eV": {"r²SCAN": 0.64, "HSE06": 0.64, "PBEsol": 0.57}, "initial-state_part_in_r²SCAN_eV": 0.19, "final-state_part_in_r²SCAN_eV": 0.45}], "in_r²SCAN": {"bader_charge_without_and_with_the_hole_e": [0.9, 0.75], "correction_for_the_hole's_images_already_included_eV": 2.2}}], "agreement_of_the_functionals": {"shifts_whose_sign_they_agree_on": 3, "shifts_whose_sign_they_disagree_on": 0, "their_mean_span": "0.11 eV, or 6% of the shifts' mean size"}, "clean_face's_top_atoms'_binding_energies_in_r²SCAN_eV": ["O bonded to H and Ge, 0.0 Å deep: 536.06", "Ge bonded to O and 3 Ge, 1.7 Å deep: 34.35", "Ge bonded to H and 3 Ge, 1.6 Å deep: 33.93", "Ge bonded to 4 Ge, 2.9 Å deep: 33.77"], "structure": {"about": "In Å, with z along the outward normal. The atoms with lines are numbered, and the rest of the species and the slab's nearest atoms follow.", "cell_ang": [[11.313, 0.0, 0.0], [0.0, 11.313, 0.0], [0.0, 0.0, 22.0]], "atoms": ["O1 0.00 0.00 0.00", "Ge2 -1.98 1.58 -1.25", "Ge3 0.90 -1.11 -1.15", "O -1.37 0.01 -0.55", "H 1.81 -1.94 -0.23", "O -2.59 2.58 0.09", "H -3.13 2.06 0.70", "Ge -3.51 0.25 -2.58", "Ge 2.23 0.36 -2.56", "Ge -0.52 3.07 -2.52", "Ge -0.67 -2.45 -2.47", "Ge -4.36 -1.64 -1.29"]}, "run_times": ["the ground state of a slab in VASP, in PBEsol and then r²SCAN, with its answer to a field (86 atoms): 704 s on 16 vCPUs (AMD EPYC).", "the ground state of a slab in VASP, in PBEsol and then r²SCAN and then HSE06 (86 atoms): 2,246 s on 16 vCPUs (Intel Xeon).", "a core hole of a slab in VASP, in PBEsol and then r²SCAN, 3 runs (86 atoms): 658 to 736 s each on 16 vCPUs (AMD EPYC).", "a core hole of a slab in VASP, in PBEsol and then r²SCAN and then HSE06, 3 runs (86 atoms): 1,473 to 2,302 s each on 16 vCPUs (AMD EPYC, Intel Xeon)."]}